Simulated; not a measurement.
{"formula": "Nb6RuZn", "space_group": "I4/mmm", "property": "Bader charges", "method": {"name": "r²SCAN, with Bader's analysis of the density", "program": "our DFT code", "known_error": "In our tests on over 100 crystals, our DFT code's and VASP's mean charges of an element differed by 0.01 e in the median, and by about 0.3 e at most, in perchlorates, where our DFT code's match a calculation with all the electrons."}, "notes": ["Sites are numbered by element in the order of the structure's list, and are given only where an element's atoms differ by 0.05 e or more.", "A Bader charge is not an oxidation state: in a salt it's usually smaller, and in an alloy it also counts how the atoms share the space.", "Our own script averages the atoms' charges, and gives any maximum of the density on a bond between two like atoms of a non-metal or metalloid to those atoms.", "Electrons between the atoms, as in an electride, count as an atom's unless the density has a maximum there."], "structure": {"cell": {"a": 4.649, "c": 12.587}, "sites": [["Nb", "4e", 0, 0, 0.2528], ["Nb", "8g", 0, 0.5, 0.1238], ["Ru", "2a", 0, 0, 0], ["Zn", "2b", 0, 0, 0.5]], "relaxed_in": "r²SCAN", "starting_structure": "a calculated one from the Alexandria database"}, "values": {"mean_charges_e": {"Nb": 0.33, "Ru": -1.48, "Zn": -0.48}, "charges_of_unlike_sites_e": {"Nb1": 0.03, "Nb2": 0.48}, "mean_basin_volumes_Å3": {"Nb": 16.6, "Ru": 21.3, "Zn": 15.2}}, "ground_state": {"method": "r²SCAN", "program": "our DFT code", "energy_above_hull_meV_per_atom": 103, "magnetic_order": "none"}, "run_times": {"this_property": ["Our DFT code, r²SCAN single point with Bader charges (8 atoms, 800 k-points): 32 s on 4 vCPUs (Intel Xeon)."]}}